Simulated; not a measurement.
{"formula": "Ni2Si", "space_group": "Pnma", "property": "the elastic constants, and the bulk, shear and Young's moduli", "method": {"name": "small strains, starting from the crystal as relaxed in AM05", "program": "VASP 6.6.1", "run_in": "AM05", "as_run": ["VASP strained the relaxed crystal, in AM05."], "in_general": "The cell is strained slightly along each independent direction, its atoms are relaxed, and the elastic constants are read from the stresses, in the ground state's own method and magnetic order. The moduli are Hill's means for a dense polycrystal at 0 K. They say how a perfect crystal gives at first, and nothing of when it yields or breaks. Our DFT code, VASP or ABINIT gives the forces and stresses, and our own scripts fit the constants to them. Outside our DFT code they also relax the atoms, and they correct VASP's stress for its cutoff."}, "notes": ["VASP strained the relaxed crystal, in AM05."], "values": {"bulk_modulus_in_GPa": 224, "shear_modulus_in_GPa": 75, "Young's_modulus_in_GPa": 203}, "structure": {"cell": {"a": 4.89, "b": 3.702, "c": 6.996}, "sites": [["Ni", "4c", 0.0429, 0.25, 0.2091], ["Ni", "4c", 0.1723, 0.25, 0.5603], ["Si", "4c", 0.2059, 0.25, 0.8873]], "relaxed_in": "AM05", "starting_structure": "a measured one from the Crystallography Open Database"}, "notes_on_the_results": {"notes": ["Elastic constants in GPa (atoms relaxed under strains of about 2%, x along a and y in the plane of a and b): C₁₁ = 288, C₁₂ = 162, C₁₃ = 159, C₂₂ = 379, C₂₃ = 181, C₃₃ = 367, C₄₄ = 67.9, C₅₅ = 59.9, C₆₆ = 76.7.", "A polycrystal, by Hill's mean: bulk modulus 224 GPa, shear modulus 75.3 GPa, Young's modulus 203 GPa, Poisson's ratio 0.35."]}, "run_times": {"this_calculation": ["The learned potential PET-OMat, finite-difference Hessian to precondition DFT's relaxation, 6 runs (12 atoms): 8 to 14 s each on 4 vCPUs, summing to 75 s.", "VASP, AM05 relaxation in a fixed cell for the elastic constants, 6 runs (12 atoms, 1,728 k-points): from 40 min (3 steps) to 79 min (4 steps) on 16 vCPUs (AMD EPYC), summing to 6.5 h.", "Together these used 104 vCPU-hours."]}}